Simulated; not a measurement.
{"series": "The ions of Fe(CO)X2, in the gas", "what_changes": "the ligand X", "about": "These values are gathered from the members' own records, and the series may have further members that aren't given here. A pair of members is compared in the methods that have both. The methods disagree on it if two put it in opposite orders, each by more than any stated margin, and it's otherwise too close to tell if one is within that margin. Signs are counted likewise. A percentage is null where the mean size is within the margin. Agreement between methods doesn't show that they're right.", "quantities": [{"quantity": "the vertical ionisation energy, in eV", "methods_and_checks": ["Single points in PySCF, in a triple-zeta basis with diffuse functions (quadruple zeta for CCSD(T)), on ωB97X-D3(BJ) structures, with a shared spin–orbit shift and, unless the value is vertical, zero-point energy. A member may never have been made. The check that follows covers only the members that are marked as within it. On 24 measured vertical ionisation energies of transition metals' compounds (d⁰ and d¹⁰ halides and oxides, metallocenes and two carbonyls), ωB97M-V is off by a mean of 0.22 eV (2.3%), which passes the limit of 5% that was set beforehand, as do its trends."], "members": [{"member": "FeH2(CO) (X = H)", "note": "The methods disagree on the spin of FeH2(CO): the triplet is lower in r²SCAN-D4 and B2GP-PLYP-D3(BJ), by up to 0.25 eV. The relaxed FeH2(CO) is taken as the quintet in every method.", "ωB97M-V": 9.02, "PBE0-D3(BJ)": 8.85, "r²SCAN-D4": 8.87, "B2GP-PLYP-D3(BJ)": 8.88, "CCSD(T)": 8.81}, {"member": "FeF2(CO) (X = F)", "ωB97M-V": 10.22, "PBE0-D3(BJ)": 10.03, "r²SCAN-D4": 9.77, "B2GP-PLYP-D3(BJ)": 10.16, "CCSD(T)": 9.95}, {"member": "FeCl2(CO) (X = Cl)", "ωB97M-V": 9.89, "PBE0-D3(BJ)": 9.6, "r²SCAN-D4": 9.3, "B2GP-PLYP-D3(BJ)": 9.75, "CCSD(T)": 9.59}, {"member": "FeBr2(CO) (X = Br)", "note": "ωB97M-V is 0.35 eV from CCSD(T) for this value, so the main value is unsure.", "ωB97M-V": 9.65, "PBE0-D3(BJ)": 9.3, "r²SCAN-D4": 8.99, "B2GP-PLYP-D3(BJ)": 9.43, "CCSD(T)": 9.3}, {"member": "FeI2(CO) (X = I)", "note": "ωB97M-V is 0.48 eV from CCSD(T) for this value, so the main value is unsure.", "ωB97M-V": 9.22, "PBE0-D3(BJ)": 8.8, "r²SCAN-D4": 8.49, "B2GP-PLYP-D3(BJ)": 8.98, "CCSD(T)": 8.74}], "agreement": {"margin": 0.05, "all methods": {"on_each_member's_sign": {"agree": 5, "disagree": 0}, "on_each_pair's_order": {"agree": 9, "disagree": 1}}, "PBE0-D3(BJ) against ωB97M-V": {"on_each_member's_sign": {"agree": 5, "disagree": 0}, "on_each_pair's_order": {"agree": 9, "disagree": 0, "too_close_to_tell": 1}, "mean_difference": -0.284, "mean_absolute_difference_as_percent_of_the_mean_size": 3.0, "mean_absolute_difference_in_changes_between_members_as_percent_of_their_mean_size": 21.5}, "r²SCAN-D4 against ωB97M-V": {"on_each_member's_sign": {"agree": 5, "disagree": 0}, "on_each_pair's_order": {"agree": 9, "disagree": 1}, "mean_difference": -0.516, "mean_absolute_difference_as_percent_of_the_mean_size": 5.4, "mean_absolute_difference_in_changes_between_members_as_percent_of_their_mean_size": 44.6}, "B2GP-PLYP-D3(BJ) against ωB97M-V": {"on_each_member's_sign": {"agree": 5, "disagree": 0}, "on_each_pair's_order": {"agree": 10, "disagree": 0}, "mean_difference": -0.16, "mean_absolute_difference_as_percent_of_the_mean_size": 1.7, "mean_absolute_difference_in_changes_between_members_as_percent_of_their_mean_size": 14.3}, "CCSD(T) against ωB97M-V": {"on_each_member's_sign": {"agree": 5, "disagree": 0}, "on_each_pair's_order": {"agree": 9, "disagree": 1}, "mean_difference": -0.322, "mean_absolute_difference_as_percent_of_the_mean_size": 3.4, "mean_absolute_difference_in_changes_between_members_as_percent_of_their_mean_size": 20.2}}}, {"quantity": "the adiabatic ionisation energy, in eV", "methods_and_checks": ["Single points in PySCF, in a triple-zeta basis with diffuse functions (quadruple zeta for CCSD(T)), on ωB97X-D3(BJ) structures, with a shared spin–orbit shift and, unless the value is vertical, zero-point energy. A member may never have been made. Each ion has the lowest form that any start reached. Other isomers weren't searched for, and may lie lower. The check that follows covers only the members that are marked as within it. On 23 measured adiabatic ionisation energies of transition metals' compounds (small oxides, carbonyls, Cp compounds and three monofluorides), ωB97M-V is off by a mean of 0.22 eV (2.9%), which passes the limit of 5% that was set beforehand, as do its trends."], "members": [{"member": "FeH2(CO) (X = H)", "note": "FeH2(CO)⁺ has 1 new H–H contact at a bonding distance (0.78 Å). So this value isn't comparable with an intact ion's. The methods disagree on the spin of FeH2(CO): the triplet is lower in r²SCAN-D4 and B2GP-PLYP-D3(BJ), by up to 0.25 eV. The relaxed FeH2(CO) is taken as the quintet in every method.", "ωB97M-V": 6.46, "PBE0-D3(BJ)": 6.43, "r²SCAN-D4": 6.55, "B2GP-PLYP-D3(BJ)": 6.14, "CCSD(T)": 6.61}, {"member": "FeF2(CO) (X = F)", "ωB97M-V": 9.98, "PBE0-D3(BJ)": 9.78, "r²SCAN-D4": 9.53, "B2GP-PLYP-D3(BJ)": 9.92, "CCSD(T)": 9.69}, {"member": "FeCl2(CO) (X = Cl)", "ωB97M-V": 9.66, "PBE0-D3(BJ)": 9.41, "r²SCAN-D4": 9.11, "B2GP-PLYP-D3(BJ)": 9.53, "CCSD(T)": 9.38}, {"member": "FeBr2(CO) (X = Br)", "ωB97M-V": 9.43, "PBE0-D3(BJ)": 9.14, "r²SCAN-D4": 8.84, "B2GP-PLYP-D3(BJ)": 9.22, "CCSD(T)": 9.12}, {"member": "FeI2(CO) (X = I)", "note": "FeI2(CO)⁺ has 1 new I–I contact at a bonding distance (3.16 Å). So this value isn't comparable with an intact ion's. In r²SCAN-D4 and CCSD(T) the adiabatic ionisation energy is above the vertical one, by up to 0.29 eV in electronic energy, which a method's own lowest structures and states couldn't give. These are single points on ωB97X-D3(BJ)'s, so at least one of the two values is poor there. In ωB97M-V, FeI2(CO)⁺ is a mixture of spins (⟨S²⟩ is 4.52, against 3.75 for a pure quartet), and no energy is corrected for that.", "ωB97M-V": 8.96, "PBE0-D3(BJ)": 8.82, "r²SCAN-D4": 8.81, "B2GP-PLYP-D3(BJ)": 8.91, "CCSD(T)": 8.96}], "agreement": {"margin": 0.05, "all methods": {"on_each_member's_sign": {"agree": 5, "disagree": 0}, "on_each_pair's_order": {"agree": 9, "disagree": 0, "too_close_to_tell": 1}}, "PBE0-D3(BJ) against ωB97M-V": {"on_each_member's_sign": {"agree": 5, "disagree": 0}, "on_each_pair's_order": {"agree": 10, "disagree": 0}, "mean_difference": -0.182, "mean_absolute_difference_as_percent_of_the_mean_size": 2.0, "mean_absolute_difference_in_changes_between_members_as_percent_of_their_mean_size": 8.1}, "r²SCAN-D4 against ωB97M-V": {"on_each_member's_sign": {"agree": 5, "disagree": 0}, "on_each_pair's_order": {"agree": 9, "disagree": 0, "too_close_to_tell": 1}, "mean_difference": -0.33, "mean_absolute_difference_as_percent_of_the_mean_size": 4.1, "mean_absolute_difference_in_changes_between_members_as_percent_of_their_mean_size": 22.7}, "B2GP-PLYP-D3(BJ) against ωB97M-V": {"on_each_member's_sign": {"agree": 5, "disagree": 0}, "on_each_pair's_order": {"agree": 10, "disagree": 0}, "mean_difference": -0.154, "mean_absolute_difference_as_percent_of_the_mean_size": 1.7, "mean_absolute_difference_in_changes_between_members_as_percent_of_their_mean_size": 8.9}, "CCSD(T) against ωB97M-V": {"on_each_member's_sign": {"agree": 5, "disagree": 0}, "on_each_pair's_order": {"agree": 10, "disagree": 0}, "mean_difference": -0.146, "mean_absolute_difference_as_percent_of_the_mean_size": 2.3, "mean_absolute_difference_in_changes_between_members_as_percent_of_their_mean_size": 15.6}}}, {"quantity": "the adiabatic electron affinity, in eV", "methods_and_checks": ["Single points in PySCF, in a triple-zeta basis with diffuse functions (quadruple zeta for CCSD(T)), on ωB97X-D3(BJ) structures, with a shared spin–orbit shift and, unless the value is vertical, zero-point energy. A member may never have been made. Each ion has the lowest form that any start reached. Other isomers weren't searched for, and may lie lower. The check that follows covers only the members that are marked as within it. On 36 measured adiabatic electron affinities of transition metals' compounds (mostly oxides and carbonyls, with only two halides), ωB97M-V is off by a mean of 0.20 eV (9.8%), which passes the limit of 12% that was set beforehand, as do its trends."], "members": [{"member": "FeH2(CO) (X = H)", "note": "The methods disagree on the spin of FeH2(CO): the triplet is lower in r²SCAN-D4 and B2GP-PLYP-D3(BJ), by up to 0.25 eV. The relaxed FeH2(CO) is taken as the quintet in every method. In the reference determinant of CCSD(T), FeH2(CO)⁻ is a mixture of spins (⟨S²⟩ is 4.19, against 3.75 for a pure quartet), which makes CCSD(T) and B2GP-PLYP-D3(BJ) less sure.", "ωB97M-V": 1.63, "PBE0-D3(BJ)": 1.81, "r²SCAN-D4": 2.11, "B2GP-PLYP-D3(BJ)": 1.37, "CCSD(T)": 1.79}, {"member": "FeF2(CO) (X = F)", "note": "In ωB97M-V, FeF2(CO)⁻ is a mixture of spins (⟨S²⟩ is 4.11, against 3.75 for a pure quartet), and no energy is corrected for that.", "ωB97M-V": 1.49, "PBE0-D3(BJ)": 1.76, "r²SCAN-D4": 2.17, "B2GP-PLYP-D3(BJ)": 1.28, "CCSD(T)": 1.64}, {"member": "FeCl2(CO) (X = Cl)", "note": "In the reference determinant of CCSD(T), FeCl2(CO)⁻ is a mixture of spins (⟨S²⟩ is 4.19, against 3.75 for a pure quartet), which makes CCSD(T) and B2GP-PLYP-D3(BJ) less sure.", "ωB97M-V": 2.25, "PBE0-D3(BJ)": 2.44, "r²SCAN-D4": 2.79, "B2GP-PLYP-D3(BJ)": 1.99, "CCSD(T)": 2.38}, {"member": "FeBr2(CO) (X = Br)", "note": "In the reference determinant of CCSD(T), FeBr2(CO)⁻ is a mixture of spins (⟨S²⟩ is 4.11, against 3.75 for a pure quartet), which makes CCSD(T) and B2GP-PLYP-D3(BJ) less sure.", "ωB97M-V": 2.45, "PBE0-D3(BJ)": 2.61, "r²SCAN-D4": 2.93, "B2GP-PLYP-D3(BJ)": 2.73, "CCSD(T)": 2.59}, {"member": "FeI2(CO) (X = I)", "note": "In the reference determinant of B2GP-PLYP-D3(BJ), FeI2(CO)⁻ is a mixture of spins (⟨S²⟩ is 4.12, against 3.75 for a pure quartet), which makes B2GP-PLYP-D3(BJ) less sure.", "ωB97M-V": 2.74, "PBE0-D3(BJ)": 2.84, "r²SCAN-D4": 3.1, "B2GP-PLYP-D3(BJ)": 3.03, "CCSD(T)": 2.85}], "agreement": {"margin": 0.05, "all methods": {"on_each_member's_sign": {"agree": 5, "disagree": 0}, "on_each_pair's_order": {"agree": 9, "disagree": 1}}, "PBE0-D3(BJ) against ωB97M-V": {"on_each_member's_sign": {"agree": 5, "disagree": 0}, "on_each_pair's_order": {"agree": 9, "disagree": 0, "too_close_to_tell": 1}, "mean_difference": 0.18, "mean_absolute_difference_as_percent_of_the_mean_size": 8.5, "mean_absolute_difference_in_changes_between_members_as_percent_of_their_mean_size": 11.1}, "r²SCAN-D4 against ωB97M-V": {"on_each_member's_sign": {"agree": 5, "disagree": 0}, "on_each_pair's_order": {"agree": 9, "disagree": 1}, "mean_difference": 0.508, "mean_absolute_difference_as_percent_of_the_mean_size": 24.1, "mean_absolute_difference_in_changes_between_members_as_percent_of_their_mean_size": 21.1}, "B2GP-PLYP-D3(BJ) against ωB97M-V": {"on_each_member's_sign": {"agree": 5, "disagree": 0}, "on_each_pair's_order": {"agree": 10, "disagree": 0}, "mean_difference": -0.032, "mean_absolute_difference_as_percent_of_the_mean_size": 12.3, "mean_absolute_difference_in_changes_between_members_as_percent_of_their_mean_size": 49.4}, "CCSD(T) against ωB97M-V": {"on_each_member's_sign": {"agree": 5, "disagree": 0}, "on_each_pair's_order": {"agree": 10, "disagree": 0}, "mean_difference": 0.138, "mean_absolute_difference_as_percent_of_the_mean_size": 6.5, "mean_absolute_difference_in_changes_between_members_as_percent_of_their_mean_size": 3.6}}}, {"quantity": "the peak of the total cross section for ionisation by electrons, in Å²", "methods_and_checks": ["The binary-encounter-Bethe (BEB) model, on PySCF's Hartree–Fock orbitals with its threshold moved to DFT's ionisation energy, or on G₀W₀'s levels from ωB97X-D3(BJ). Both have core potentials beyond Ne. On 1 measured peak cross section of a transition metal's compound, BEB on Hartree–Fock's levels is off by 0.30 Å² (2.0%), but that is too few to judge."], "members": [{"member": "FeH2(CO) (X = H)", "note": "The methods disagree on the spin of FeH2(CO): the triplet is lower in r²SCAN-D4 and B2GP-PLYP-D3(BJ), by up to 0.25 eV. The relaxed FeH2(CO) is taken as the quintet in every method.", "BEB on Hartree–Fock's levels": 6.78, "BEB on G₀W₀'s levels": 7.6}, {"member": "FeF2(CO) (X = F)", "BEB on Hartree–Fock's levels": 7.23, "BEB on G₀W₀'s levels": 8.84}, {"member": "FeCl2(CO) (X = Cl)", "BEB on Hartree–Fock's levels": 11.5, "BEB on G₀W₀'s levels": 12.9}, {"member": "FeBr2(CO) (X = Br)", "BEB on Hartree–Fock's levels": 13.2, "BEB on G₀W₀'s levels": 14.5}, {"member": "FeI2(CO) (X = I)", "BEB on Hartree–Fock's levels": 15.6, "BEB on G₀W₀'s levels": 17.0}], "agreement": {"BEB on G₀W₀'s levels against BEB on Hartree–Fock's levels": {"on_each_member's_sign": {"agree": 5, "disagree": 0}, "on_each_pair's_order": {"agree": 10, "disagree": 0}, "mean_difference": 1.31, "mean_absolute_difference_as_percent_of_the_mean_size": 12.0, "mean_absolute_difference_in_changes_between_members_as_percent_of_their_mean_size": 7.1}}}, {"quantity": "the mean static electronic polarisability, in Å³", "methods_and_checks": ["ωB97M-V without its VV10 term, in PySCF, with all electrons in x2c-TZVPPall and diffuse functions. The polarisability is the electronic part alone, from the dipole in small static fields. The check that follows covers only the members that are marked as within it. On 16 measured polarisabilities (of hydrides, halides, three metallocenes and OsO4), ωB97M-V is off by a mean of 0.31 Å³ (3.6%), which passes the limit of 6% that was set beforehand, as do its trends."], "members": [{"member": "FeH2(CO) (X = H)", "note": "The methods disagree on the spin of FeH2(CO): the triplet is lower in r²SCAN-D4 and B2GP-PLYP-D3(BJ), by up to 0.25 eV. The relaxed FeH2(CO) is taken as the quintet in every method.", "ωB97M-V": 7.64}, {"member": "FeF2(CO) (X = F)", "ωB97M-V": 5.62}, {"member": "FeCl2(CO) (X = Cl)", "ωB97M-V": 10.4}, {"member": "FeBr2(CO) (X = Br)", "ωB97M-V": 12.9}, {"member": "FeI2(CO) (X = I)", "ωB97M-V": 17.5}]}]}